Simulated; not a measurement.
{"material": "amorphous SiO₂/largely crystalline HfO₂ with an oxide layer of 50% Eu and 50% Nb", "family": "dipole layers between amorphous silica and largely crystalline hafnia", "design": {"dopant": "Eu", "codopant": "Nb", "share": 50}, "added_cations_1e14_per_cm2": {"Eu": 3.63, "Nb": 3.63}, "method": "Learned potentials made this structure. NEP89 quenched the two films, and PET-MAD relaxed them, and then, with every mass set to 25 u, melted the middle of the stack at 5000 K, held it at 3200 K for 4.5 ps, cooled it to 1400 K in 9 ps and then to 100 K, and relaxed it. r²SCAN in VASP at 420 eV (PAW, Γ point, dipole correction) then relaxed it for up to 12 steps, towards 0.12 eV/Å. Atoms tagged 0 stayed where the potentials put them, and those tagged 2 moved as one body. A threshold shift is the vacuum step of a blank, which is the same stack with a layer of HfO₂, less this stack's. The learned potential is poor for open 4f shells, so it melted Y in place of Eu, and only the DFT relaxation tells the two apart. There Eu is trivalent, with its 4f electrons held in the core, so their levels are left out of the gap. Our DFT code has no PAW file of Eu, Gd or Yb with 4f in the core, so VASP calculated these cells. The undoped ones are our DFT code's.", "check_against_measurements": "This method missed its check: for six elements, differences between mean shifts were 0.32 V off, where 0.25 was allowed and predicting no change gives 0.44. That supports a large change's direction, and not its size. The other quantities are unchecked. No measured shift was compared for Eu. No measured shift was compared for Nb.", "limits": "There is no silicon channel, gate metal or fixed charge, and the layer was put at the interface by hand. The potentials have no explicit long-range electrostatics. PET-MAD's energies favour large dipoles more than r²SCAN's do, so it probably exaggerates differences between layers. The slab's free faces can set its gap. The melt's height is fixed by an assumed volume for each oxide, which the added thickness mostly repeats.", "note": "This is one small glass. Its step scatters from glass to glass by 0.6 to 1.2 V, depending on the layer, so only the mean of many is a prediction. A state's shares are of its weight inside VASP's PAW spheres, and another division would give other shares.", "zero_of_the_shifts": "The blank only adds HfO₂ to HfO₂, which should shift nothing, yet its vacuum step lies 0.26 ± 0.05 V from that of the stack with no layer, for an unknown cause. So the zero of these shifts is unsure by about that much, and those from the blank were mostly more negative than the measured ones. This layer's mean shift is negative from the blank and positive from the stack with no layer, so the calculation doesn't show which way it moves a threshold.", "threshold_shift_of_all_cells_V": {"mean": -0.213, "standard_error": 0.067, "cells": 127, "mean_from_the_stack_with_no_layer": 0.052}, "r2SCAN": {"vacuum_step_hafnia_less_silica_eV": -3.88, "slab_gap_eV": 0.633, "highest_filled_state_shares": {"Si": 0.02, "O": 0.95, "Hf": 0.0, "Eu": 0.03, "Nb": 0.0}, "lowest_empty_state_shares": {"Si": 0.0, "O": 0.12, "Hf": 0.05, "Eu": 0.01, "Nb": 0.81}, "threshold_shift_V": 2.34, "largest_force_left_eV_per_angstrom": 0.083, "dopants": {"Eu": {"effective_coordination_number": 5.25, "oxygen_bond_angstrom": 2.282, "share_of_its_oxygens_on_Si": 0.47, "share_of_its_oxygens_on_Hf": 0.47}, "Nb": {"effective_coordination_number": 5.11, "oxygen_bond_angstrom": 1.961, "share_of_its_oxygens_on_Si": 0.2, "share_of_its_oxygens_on_Hf": 0.6}}, "Si_O_Si_bridges": 41, "oxygens_on_one_Si": 14, "O_O_bonds": 0}, "structure_from_the_learned_potentials": {"cell_angstrom": [10.5, 10.5, 30.0], "elements": "Si O Si O O O O Si Si Si O Si Si O O O O O Si O O O Si Si O O Si O O Si Si O Si O O O O O Si O O Si O O O O O Si Si O O O O Si Si O O O O O O Si Si O O O O Si O Si O O O Hf Hf O Hf Hf O Hf Hf O O O O O O O O O Hf Hf Hf O O O O O O O Hf Hf Hf Hf O O O O Hf O O O Hf O O Hf O O O O O Hf O O O O O Hf O O O O Hf O Hf Hf Hf Hf O O O O O Hf Eu O O O Nb Nb O O O O O Nb Eu Nb O Eu Eu O O O O O O O", "tags": "111110010000110110011101010101100001001110000101001011000001110010111011222111211211211111222111121211121212111112122212112122121112111112111221111111111111111111111111", "positions_angstrom": [[7.399, 5.692, 9.883], [10.229, 6.775, 15.698], [1.6, 4.159, 10.629], [4.678, 2.452, 14.277], [7.56, 0.71, 10.095], [4.228, 0.771, 6.065], [3.615, 0.023, 8.42], [10.315, 6.609, 10.208], [8.544, 1.323, 6.181], [1.654, 8.799, 6.685], [7.317, 7.693, 6.162], [6.32, 3.353, 6.217], [8.221, 2.767, 15.913], [7.488, 4.056, 9.643], [10.498, 6.438, 8.606], [6.281, 6.174, 10.878], [8.775, 6.298, 10.5], [3.289, 8.769, 6.516], [4.272, 9.977, 7.034], [5.354, 10.088, 10.664], [0.288, 0.317, 11.989], [0.411, 2.671, 18.477], [1.027, 1.058, 5.896], [6.079, 3.349, 9.193], [3.034, 5.487, 8.082], [5.562, 2.28, 10.294], [7.544, 6.204, 6.805], [0.175, 8.116, 10.78], [8.376, 9.32, 8.045], [2.9, 9.784, 13.363], [6.055, 1.617, 14.1], [3.107, 3.1, 7.191], [0.102, 6.146, 7.026], [7.594, 2.522, 5.632], [7.888, 10.376, 5.765], [9.416, 1.62, 15.908], [9.104, 5.886, 6.498], [1.35, 9.315, 8.227], [1.566, 1.245, 11.6], [9.895, 10.353, 9.733], [0.667, 5.451, 10.991], [2.081, 4.222, 7.726], [1.308, 1.248, 7.502], [0.946, 4.78, 6.719], [2.177, 1.953, 5.118], [1.356, 2.86, 11.62], [8.712, 1.345, 7.825], [6.162, 0.903, 10.922], [7.343, 9.203, 6.765], [6.665, 4.953, 6.224], [3.606, 10.256, 17.92], [1.139, 9.95, 5.638], [6.349, 1.146, 12.581], [3.85, 5.548, 9.495], [8.544, 0.18, 8.949], [5.803, 9.532, 7.157], [6.145, 2.661, 7.695], [0.892, 7.412, 6.377], [7.179, 6.339, 8.384], [7.264, 2.587, 14.65], [1.336, 3.692, 9.089], [10.064, 9.604, 11.142], [2.012, 0.276, 8.613], [4.918, 3.121, 5.38], [3.121, 4.684, 10.707], [10.025, 1.533, 5.536], [1.957, 0.832, 10.1], [8.237, 8.359, 13.182], [5.087, 4.594, 9.083], [3.613, 2.255, 5.891], [3.9, 7.081, 9.87], [8.692, 9.359, 11.984], [2.077, 9.662, 23.033], [9.083, 7.991, 24.163], [0.344, 5.554, 22.555], [1.67, 9.55, 19.86], [9.075, 2.616, 21.98], [0.295, 0.729, 19.551], [9.093, 4.565, 23.06], [4.23, 4.524, 19.179], [5.669, 7.55, 20.334], [7.334, 6.746, 24.291], [5.515, 2.976, 19.81], [7.219, 1.178, 21.741], [5.582, 1.599, 23.738], [6.724, 7.885, 12.953], [7.367, 6.199, 20.65], [5.604, 8.826, 16.781], [4.703, 6.71, 15.741], [7.493, 0.1, 17.851], [3.824, 0.264, 23.57], [7.326, 0.263, 23.582], [5.581, 8.0, 24.157], [8.829, 1.873, 19.937], [3.739, 3.642, 21.432], [6.061, 5.059, 18.378], [7.475, 2.8, 17.349], [3.836, 9.186, 24.873], [9.402, 7.403, 18.2], [9.084, 1.595, 23.753], [1.98, 9.849, 16.7], [0.501, 2.97, 16.47], [3.481, 0.064, 19.939], [3.844, 5.558, 22.553], [4.423, 5.906, 20.671], [2.083, 1.599, 23.735], [0.245, 1.215, 21.751], [2.072, 7.092, 22.356], [7.344, 3.661, 19.09], [3.974, 1.117, 21.718], [1.922, 3.878, 15.383], [3.919, 8.612, 20.413], [2.076, 2.607, 21.955], [5.594, 4.572, 23.05], [0.149, 6.388, 20.474], [0.323, 0.261, 23.58], [5.574, 7.091, 22.351], [3.834, 6.744, 24.294], [7.207, 8.85, 20.914], [0.329, 9.181, 24.882], [2.142, 1.648, 20.06], [7.566, 0.095, 19.962], [7.323, 9.184, 24.882], [3.658, 4.213, 17.265], [2.093, 4.569, 23.052], [0.334, 6.74, 24.3], [7.396, 3.672, 21.389], [7.349, 5.556, 22.553], [2.268, 5.347, 19.416], [8.956, 4.836, 18.803], [1.997, 7.892, 17.649], [5.583, 9.664, 23.021], [3.53, 2.715, 15.842], [0.316, 10.498, 17.701], [0.412, 4.567, 19.318], [8.834, 7.602, 20.18], [5.557, 2.717, 21.95], [2.08, 7.994, 24.162], [1.996, 1.479, 16.3], [9.384, 9.663, 19.931], [0.337, 3.708, 21.29], [9.087, 7.088, 22.355], [9.077, 9.658, 23.036], [2.365, 7.528, 19.575], [2.508, 5.96, 16.357], [6.835, 7.744, 18.688], [8.135, 9.047, 14.668], [2.7, 0.76, 12.698], [9.254, 5.994, 16.958], [0.604, 7.726, 14.101], [5.548, 0.168, 19.414], [9.481, 7.27, 13.234], [6.0, 0.344, 15.185], [9.221, 4.064, 15.906], [7.452, 6.274, 16.408], [5.809, 6.837, 17.272], [5.272, 8.033, 11.117], [5.586, 0.171, 17.37], [4.895, 1.84, 17.081], [5.513, 8.668, 14.57], [9.084, 9.924, 16.373], [4.173, 8.927, 12.892], [1.587, 8.892, 13.007], [3.147, 9.801, 15.002], [0.607, 4.994, 17.344], [1.964, 6.57, 14.363], [4.236, 6.815, 18.483], [0.501, 9.166, 15.423]]}, "structure_after_r2SCAN": {"cell_angstrom": [10.5, 10.5, 30.0], "elements": "Si O Si O O O O Si Si Si O Si Si O O O O O Si O O O Si Si O O Si O O Si Si O Si O O O O O Si O O Si O O O O O Si Si O O O O Si Si O O O O O O Si Si O O O O Si O Si O O O Hf Hf O Hf Hf O Hf Hf O O O O O O O O O Hf Hf Hf O O O O O O O Hf Hf Hf Hf O O O O Hf O O O Hf O O Hf O O O O O Hf O O O O O Hf O O O O Hf O Hf Hf Hf Hf O O O O O Hf Eu O O O Nb Nb O O O O O Nb Eu Nb O Eu Eu O O O O O O O", "tags": "111110010000110110011101010101100001001110000101001011000001110010111011222111211211211111222111121211121212111112122212112122121112111112111221111111111111111111111111", "positions_angstrom": [[7.436, 5.683, 9.871], [10.445, 6.649, 15.772], [1.608, 4.125, 10.627], [4.822, 2.346, 14.409], [7.568, 0.651, 10.129], [4.228, 0.771, 6.065], [3.615, 0.023, 8.42], [10.345, 6.588, 10.203], [8.544, 1.323, 6.181], [1.654, 8.799, 6.685], [7.317, 7.693, 6.162], [6.32, 3.353, 6.217], [8.364, 2.643, 16.006], [7.547, 4.059, 9.596], [10.498, 6.438, 8.606], [6.315, 6.11, 10.887], [8.798, 6.313, 10.508], [3.289, 8.769, 6.516], [4.272, 9.977, 7.034], [5.277, 10.196, 10.75], [0.336, 0.26, 12.006], [0.58, 2.518, 18.607], [1.027, 1.058, 5.896], [6.119, 3.362, 9.184], [3.034, 5.487, 8.082], [5.664, 2.344, 10.363], [7.544, 6.204, 6.805], [0.241, 8.087, 10.794], [8.376, 9.32, 8.045], [3.003, 9.788, 13.389], [6.212, 1.546, 14.172], [3.107, 3.1, 7.191], [0.102, 6.146, 7.026], [7.594, 2.522, 5.632], [7.888, 10.376, 5.765], [9.556, 1.492, 16.021], [9.104, 5.886, 6.498], [1.35, 9.315, 8.227], [1.594, 1.22, 11.61], [9.897, 10.345, 9.743], [0.68, 5.423, 10.994], [2.081, 4.222, 7.726], [1.308, 1.248, 7.502], [0.946, 4.78, 6.719], [2.177, 1.953, 5.118], [1.363, 2.833, 11.635], [8.712, 1.345, 7.825], [6.194, 0.939, 10.965], [7.343, 9.203, 6.765], [6.665, 4.953, 6.224], [3.766, 10.102, 18.014], [1.139, 9.95, 5.638], [6.46, 1.121, 12.643], [3.855, 5.52, 9.494], [8.544, 0.18, 8.949], [5.803, 9.532, 7.157], [6.145, 2.661, 7.695], [0.892, 7.412, 6.377], [7.179, 6.339, 8.384], [7.423, 2.511, 14.73], [1.337, 3.676, 9.089], [10.11, 9.57, 11.126], [2.012, 0.276, 8.613], [4.918, 3.121, 5.38], [3.132, 4.638, 10.702], [10.025, 1.533, 5.536], [1.969, 0.807, 10.116], [8.348, 8.218, 13.164], [5.105, 4.589, 9.08], [3.613, 2.255, 5.891], [3.879, 7.052, 9.897], [8.767, 9.267, 12.006], [2.235, 9.506, 23.121], [9.241, 7.834, 24.251], [0.502, 5.398, 22.642], [1.86, 9.401, 19.95], [9.233, 2.453, 22.067], [0.469, 0.553, 19.644], [9.251, 4.408, 23.148], [4.372, 4.377, 19.259], [5.843, 7.379, 20.424], [7.492, 6.589, 24.379], [5.664, 2.846, 19.921], [7.385, 1.017, 21.849], [5.739, 1.442, 23.825], [6.836, 7.744, 12.951], [7.532, 6.041, 20.749], [5.789, 8.685, 16.865], [4.834, 6.578, 15.818], [7.658, -0.013, 17.989], [3.982, 0.107, 23.658], [7.483, 0.106, 23.669], [5.739, 7.843, 24.244], [8.978, 1.718, 20.046], [3.9, 3.474, 21.569], [6.206, 4.915, 18.485], [7.598, 2.675, 17.437], [3.994, 9.029, 24.961], [9.593, 7.228, 18.339], [9.242, 1.438, 23.841], [2.137, 9.75, 16.749], [0.646, 2.807, 16.598], [3.663, -0.087, 20.027], [4.002, 5.401, 22.641], [4.609, 5.728, 20.768], [2.241, 1.442, 23.823], [0.399, 1.046, 21.853], [2.23, 6.935, 22.444], [7.489, 3.516, 19.184], [4.131, 0.951, 21.824], [2.033, 3.722, 15.478], [4.114, 8.471, 20.5], [2.237, 2.438, 22.043], [5.752, 4.415, 23.138], [0.226, 6.149, 20.622], [0.481, 0.104, 23.668], [5.732, 6.934, 22.438], [3.991, 6.587, 24.382], [7.365, 8.692, 21.012], [0.487, 9.024, 24.969], [2.313, 1.486, 20.173], [7.72, -0.059, 20.069], [7.481, 9.027, 24.97], [3.8, 4.092, 17.36], [2.251, 4.412, 23.14], [0.492, 6.583, 24.388], [7.552, 3.513, 21.504], [7.507, 5.399, 22.641], [2.418, 5.238, 19.536], [9.108, 4.644, 18.901], [2.189, 7.794, 17.706], [5.741, 9.507, 23.109], [3.657, 2.597, 15.937], [0.493, 10.353, 17.805], [0.563, 4.417, 19.431], [8.992, 7.457, 20.297], [5.716, 2.566, 22.046], [2.238, 7.838, 24.25], [2.144, 1.359, 16.444], [9.543, 9.507, 20.033], [0.502, 3.535, 21.396], [9.244, 6.931, 22.443], [9.235, 9.502, 23.124], [2.6, 7.405, 19.593], [2.603, 5.843, 16.348], [7.01, 7.608, 18.794], [8.279, 8.887, 14.67], [2.734, 0.752, 12.731], [9.443, 5.838, 17.034], [0.736, 7.622, 14.089], [5.713, 0.031, 19.532], [9.594, 7.13, 13.24], [6.198, 0.263, 15.282], [9.377, 3.931, 16.039], [7.625, 6.141, 16.478], [5.969, 6.688, 17.343], [5.336, 8.048, 11.033], [5.745, 0.051, 17.446], [4.99, 1.724, 17.191], [5.649, 8.555, 14.578], [9.208, 9.739, 16.443], [4.27, 8.921, 12.924], [1.69, 8.877, 13.062], [3.264, 9.804, 15.041], [0.774, 4.826, 17.472], [2.123, 6.456, 14.293], [4.397, 6.681, 18.604], [0.684, 9.035, 15.508]]}, "run_times": ["melt and quench of 2 cells with the learned potential PET-MAD, 64 runs (168 atoms): 2,501 to 6,194 s each on 4 vCPUs (AMD EPYC, Intel Xeon).", "r²SCAN relaxation in VASP, 128 runs (168 atoms): 1,434 to 18,487 s each on 16 vCPUs (AMD EPYC, Intel Xeon).", "HSE06 single point in VASP, 4 runs (168 atoms): 1,682 to 2,807 s each on 16 vCPUs (AMD EPYC, Intel Xeon)."]}